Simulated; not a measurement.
{"formula": "SrZnIn", "space_group": "Pnma", "property": "electric field gradients and quadrupole couplings", "method": {"name": "r²SCAN", "program": "dft", "known_error": "In our tests on 74 crystals, 83 quadrupole couplings of various elements lay typically 10% from the measured ones, and within 25% four times in five, though small ones can be far off."}, "notes": ["The gradients are for atoms at rest. Vzz is the tensor's principal value of largest size. A coupling is the size of eQVzz/h, for the isotope's tabulated quadrupole moment Q (Stone, IAEA, INDC(NDS)-0833, 2021).", "Spin–orbit coupling is left out, which can move the gradients at and beside In. In our tests it moved some heavy elements' by next to nothing, and Bi's in Bi₂Se₃ by over half."], "caution": "Some of these results are doubtful; see the notes after them.", "values": {"sites": {"Sr": {"Vzz_1e21_V_per_m2": 1.96, "asymmetry": 0.02, "isotope": "87Sr", "quadrupole_coupling_size_MHz": 14.4, "highest_NQR_line_MHz": 2.41}, "Zn": {"Vzz_1e21_V_per_m2": 3.16, "asymmetry": 0.18, "isotope": "67Zn", "quadrupole_coupling_size_MHz": 9.31, "highest_NQR_line_MHz": 2.77}, "In": {"Vzz_1e21_V_per_m2": 9.05, "asymmetry": 0.04, "Vzz_axis": "at 83° to its shortest bond (to Zn)", "isotope": "115In", "quadrupole_coupling_size_MHz": 169, "highest_NQR_line_MHz": 28.1}}}, "structure": {"cell": {"a": 7.918, "b": 4.833, "c": 8.309}, "sites": [["Sr", "4c", 0.0059, 0.25, 0.2056], ["Zn", "4c", 0.306, 0.25, 0.9142], ["In", "4c", 0.1909, 0.25, 0.5852]], "relaxed_in": "r²SCAN", "starting_structure": "a calculated one from the Open Quantum Materials Database"}, "ground_state": {"method": "r²SCAN", "program": "dft", "energy_above_hull_meV_per_atom": 4, "magnetic_order": "none"}, "notes_on_the_results": {"notes": ["Among the atoms of In, Vzz lies along 2 different directions.", "By Löwdin's projections, In's p orbital along the axis of Vzz holds 0.85 electrons, and the two across it 0.98 each on average. These counts move charge from anions to cations, so they compare only between sites with like neighbours, and to about 0.03 electron. In our tests an imbalance of under 0.2 electron followed the gradient poorly.", "At Sr and Zn, a coarser mesh of k-points may change the gradient by up to a quarter, or by 0.04 × 10²¹ V/m² where it is small."]}, "run_times": {"this_property": ["r²SCAN single point with electric field gradients, 2 runs (12 atoms): 10 s (300 k-points) and 19 s (600 k-points) on 16 vCPUs (AMD EPYC).", "r²SCAN single point (12 atoms, 300 k-points): 17 s on 16 vCPUs (AMD EPYC).", "Together these used 12 vCPU-minutes."]}}